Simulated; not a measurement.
{"formula": "YWO4", "space_group": "Cmmm", "property": "electronic permittivity and Born charges", "method": {"name": "HSE06 perturbation theory, with the ions held, on the structure from r²SCAN+U (U = 3 eV on W), in its magnetic order", "program": "dft", "known_error": "In our tests of HSE06 on 15 magnetic insulators, beside four in which it gave no value or didn't finish, the electronic permittivity was typically 6% from the measured one, and no crystal's mean error was much over 10%, except in two compounds of Eu, whose values were 20 and 51% too high, but no tested crystal had a moment on a 4d or 5d metal."}, "notes": ["The indices and the reflectance, at normal incidence, hold well below the gap and above the vibrations, and the polarisability is by Clausius and Mossotti's relation. A single permittivity is a mean over directions, and the single index and the reflectance follow from the mean electronic permittivity. The principal indices are listed lowest first, and the birefringence is their spread.", "Tensors have x along a and y in the plane of a and b, and a Born tensor is that of the atom at its site's listed position, with a row for each direction of the field. An element's sites are numbered in the structure's order.", "The structure's stability wasn't tested in HSE06.", "The values leave out spin–orbit coupling.", "The remaining notes are on the crystal's structure and ground state.", "The gap in r²SCAN+U may be too narrow, but a U on Mo or W can also open a gap in a crystal that is really a metal.", "The magnetic orders were compared without spin–orbit coupling, which is strong on W, and can change which is lowest.", "r²SCAN+U can choose the wrong magnetic order, or give one to a crystal that really has none.", "A U can give moments to a compound with one d electron that really has none, as it does the metal SrVO₃, and VO₂, whose ions really pair."], "caution": "Some of these results are doubtful; see the notes after them.", "structure": {"cell": {"a": 6.79, "b": 6.983, "c": 3.308}, "sites": [["Y", "2a", 0, 0, 0], ["W", "2c", 0.5, 0, 0.5], ["O", "4h", 0.2215, 0, 0.5], ["O", "4i", 0, 0.3241, 0]], "relaxed_in": "r²SCAN+U (U = 3 eV on W)", "starting_structure": "a calculated one from the Alexandria database"}, "values": {"electronic_permittivity": 4.47, "refractive_index": 2.11, "principal_refractive_indices": [1.931, 2.186, 2.214], "birefringence": 0.283, "reflectance_below_the_gap": 0.128, "electronic_polarisability_Å3_per_formula_unit": 10.0, "electronic_permittivity_tensor": [[4.78, 0, 0], [0, 3.73, 0], [0, 0, 4.9]], "born_charges_e": [{"site": "Y", "mean": 4.5, "tensor": [[5.02, 0, 0], [0, 4.59, 0], [0, 0, 3.9]]}, {"site": "W", "mean": 6.33, "tensor": [[7.58, 0, 0], [0, 3.22, 0], [0, 0, 8.19]]}, {"site": "O1", "mean": -2.83, "tensor": [[-5.05, 0, 0], [0, -1.11, 0], [0, 0, -2.31]]}, {"site": "O2", "mean": -2.59, "tensor": [[-1.25, 0, 0], [0, -2.79, 0], [0, 0, -3.73]]}]}, "ground_state": {"method": "r²SCAN+U", "program": "dft", "energy_above_hull_meV_per_atom": 74, "magnetic_order": "antiferromagnetic"}, "notes_on_the_results": {"notes": ["The field's k-mesh was a little too coarse. So HSE06's response is corrected by half of the change that PBEsol+U shows from that mesh to a converged one, since HSE06's electronic permittivity changed by about that share in our tests. Uncorrected, the mean electronic permittivity is 4.45.", "The remaining notes are on the crystal's structure and ground state.", "Another structure of this formula, one built by analogy in space group P2/c, lies 70 meV per atom below the crystal.", "A U works against bonds between atoms of Mo or W, and favours moments in their place: in our tests with r²SCAN, it removed the pairs of MoO₂'s measured structure, and took the real La₂Mo₂O₇ from 9 to 67 meV per atom above the hull. Here such atoms have moments and lie near enough to bond, so those moments, the structure and any gap may be false, and the crystal may seem more stable than it is."]}, "run_times": {"this_property": ["HSE06 single point (24 atoms, 16 k-points, spin-polarised): 2.4 min on 16 vCPUs (AMD EPYC).", "HSE06 DFPT permittivity and Born charges with their ground state (24 atoms, 16 k-points, spin-polarised): 21 min on 32 vCPUs (AMD EPYC).", "PBEsol+U single point, 4 runs (24 atoms, spin-polarised): from 9 s (16 k-points, light settings) to 19 s (36 k-points) on 4 vCPUs, summing to 53 s.", "PBEsol+U single point (24 atoms, 140 k-points, spin-polarised): 12 s on 16 vCPUs (AMD EPYC).", "PBEsol+U search for the lowest filling of the orbitals, 2 runs (24 atoms, 18 k-points, spin-polarised, light settings): 10 to 94 s each on 4 vCPUs.", "PBEsol+U single point with band energies, 3 runs (24 atoms, 140 k-points, spin-polarised): from 15 s (bands at 15 k-points) to 21 s (bands at 67 k-points) on 16 vCPUs (AMD EPYC), summing to 55 s.", "PBEsol+U DFPT permittivity and Born charges with their ground state, 2 runs (24 atoms, spin-polarised): 80 s (16 k-points) and 4.7 min (60 k-points, 240-point k-mesh for the field's response in a reduced basis) on 16 vCPUs (AMD EPYC).", "Together these used 14 vCPU-hours."]}}